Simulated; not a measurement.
{"formula": "SrRuAs2", "space_group": "P4/nmm", "property": "electric field gradients and quadrupole couplings", "method": {"name": "r²SCAN", "program": "dft", "known_error": "In our tests on 74 crystals, 83 quadrupole couplings of various elements lay typically 10% from the measured ones, and within 25% four times in five, though small ones can be far off."}, "notes": ["The gradients are for atoms at rest. Vzz is the tensor's principal value of largest size. A coupling is the size of eQVzz/h, for the isotope's tabulated quadrupole moment Q (Stone, IAEA, INDC(NDS)-0833, 2021). A site's number counts its element's sites in the structure's order."], "caution": "Some of these results are doubtful; see the notes after them.", "structure": {"origin_choice": 2, "cell": {"a": 4.072, "c": 10.773}, "sites": [["Sr", "2c", 0.25, 0.25, 0.271], ["Ru", "2a", 0.75, 0.25, 0], ["As", "2b", 0.75, 0.25, 0.5], ["As", "2c", 0.25, 0.25, 0.8779]], "relaxed_in": "r²SCAN", "starting_structure": "a calculated one from the Alexandria database"}, "values": {"sites": {"Sr": {"Vzz_1e21_V_per_m2": -5.21, "asymmetry": 0.0, "isotope": "87Sr", "quadrupole_coupling_size_MHz": 38.4, "highest_NQR_line_MHz": 6.4}, "Ru": {"Vzz_1e21_V_per_m2": 4.83, "asymmetry": 0.0, "isotope": "101Ru", "quadrupole_coupling_size_MHz": 53.7, "highest_NQR_line_MHz": 16.1}, "As1": {"Vzz_1e21_V_per_m2": -35.9, "asymmetry": 0.0, "Vzz_axis": "along c", "isotope": "75As", "quadrupole_coupling_size_MHz": 270, "highest_NQR_line_MHz": 135}, "As2": {"Vzz_1e21_V_per_m2": -4.92, "asymmetry": 0.0, "Vzz_axis": "along c", "isotope": "75As", "quadrupole_coupling_size_MHz": 37.0, "highest_NQR_line_MHz": 18.5}}}, "ground_state": {"method": "r²SCAN", "program": "dft", "energy_above_hull_meV_per_atom": 78, "magnetic_order": "none"}, "notes_on_the_results": {"notes": ["By Löwdin's projections, As1's p orbital along the axis of Vzz holds 1.48 electrons, and the two across it 0.98 each on average; As2's p orbital along the axis of Vzz holds 1.24 electrons, and the two across it 1.16 each on average. These counts move charge from anions to cations, so they compare only between sites with like neighbours, and to about 0.03 electron. In our tests such counts followed large changes of a gradient, but not always those of about 10%.", "At Sr and Ru, a coarser mesh of k-points may change the gradient by up to a quarter, or by 0.04 × 10²¹ V/m² where it is small."]}, "run_times": {"this_property": ["r²SCAN single point with electric field gradients (8 atoms, 2,250 k-points): 15 s on 16 vCPUs (AMD EPYC).", "r²SCAN single point with electric field gradients (8 atoms, 968 k-points): 20 s on 4 vCPUs (AMD EPYC).", "r²SCAN single point (8 atoms, 486 k-points): 20 s on 4 vCPUs (AMD EPYC).", "Together these used 6.7 vCPU-minutes."]}}